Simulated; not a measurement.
{"formula": "HoAu2Si2", "space_group": "I4/mmm", "property": "relaxed structure and formation energy", "method": {"name": "r²SCAN", "program": "our DFT code", "known_error": "On compounds of trivalent lanthanides with 4f in the core in our tests, it missed measured volumes by 1.5% and five formation enthalpies by 0.1 eV per atom on average. Its competing phases and elements may have used one too. Put on one zero, their energies agreed within 0.13 meV per atom in nine of ten, but about one magnetic run in fifty ended in another state."}, "notes": ["A learned potential took the relaxation's first steps, and DFT finished it. No distortion of lower symmetry was looked for, except any that an order of spins or orbitals brings, so the crystal may be unstable against one.", "The values with spin–orbit coupling rest on a further run, with no atom moved. All the others leave it out. The coupling's change in the states at the Fermi level is from a coarse mesh of k-points, which in our tests left it up to 0.06 per eV per atom off.", "The hull is built from a list of measured and predicted phases of these elements, in the same method. Most of those were relaxed by a learned potential and then loosely by DFT, which in a few left the potential's cell as it was.", "The states at the Fermi level are averaged over about 0.1 eV.", "The formation energy is relative to hcp Ho (taken without spin, though weak 5d moments would lower it by about 20 meV per atom), fcc Au and diamond Si.", "Our list of phases has no other structure of this formula, so none was compared.", "Ho is calculated as trivalent, with its 4f electrons held in the core, so their moment and levels are left out. Its PAW file is pslibrary's, regenerated with an added f projector that was set by agreement with VASP.", "Holding 4f in the core leaves false steps in formation energy from one lanthanide to the next. The energy above the hull mostly cancels these steps. A frozen 4f shell overstates the lanthanides' contraction. In our r²SCAN tests against measured cells, insulators' volumes were typically 2% too large with Pr or Nd and 1 to 2% too small with Dy to Tm, against 0.5% too large with Y, La or Lu.", "Its values with spin–orbit coupling are our DFT code's without it, plus the changes that VASP finds in r²SCAN, since our DFT code can't add it with our PAW files that hold 4f electrons in the core."], "values": {"formation_energy_eV_per_atom": -0.582, "energy_above_hull_meV_per_atom": 14, "band_gap_eV": 0.0, "states_at_fermi_level_per_eV_per_atom": 0.23, "unenhanced_sommerfeld_coefficient_mJ_per_K2_per_mol_of_atoms": 0.53, "density_g_per_cm3": 11.23, "volume_Å3_per_atom": 18.2, "magnetic_order_without_4f_moments": "none", "formation_energy_with_spin_orbit_eV_per_atom": -0.578, "band_gap_with_spin_orbit_eV": 0.0, "states_at_fermi_level_with_spin_orbit_per_eV_per_atom": 0.23, "dimensions_of_bonding": 3, "is_polar": false, "nearest_neighbours_Å": {"Si–Si": 2.28, "Au–Si": 2.54, "Ho–Si": 3.2}, "neighbours": {"Ho": "8 Si at 3.20 Å and 8 Au at 3.31 Å", "Au": "4 Si at 2.54 Å, 4 Au at 2.99 Å and 4 Ho at 3.31 Å", "Si": "1 Si at 2.28 Å, 4 Au at 2.54 Å and 4 Ho at 3.20 Å"}, "lowest_mixture_of_other_formulas": [{"formula": "Ho3Au4Si4", "space_group": "Immm", "share_of_atoms": 0.44, "formation_energy_eV_per_atom": -0.781, "structure_is_from": "Alexandria"}, {"formula": "HoAu3", "space_group": "Pmmn", "share_of_atoms": 0.32, "formation_energy_eV_per_atom": -0.79, "structure_is_from": "the Materials Project"}, {"formula": "Si", "share_of_atoms": 0.24}], "energy_above_that_mixture_meV_per_atom": 14}, "structure": {"cell": {"a": 4.233, "c": 10.156}, "sites": [["Ho", "2a", 0, 0, 0], ["Au", "4d", 0, 0.5, 0.25], ["Si", "4e", 0, 0, 0.3878]], "relaxed_in": "r²SCAN", "before_relaxation": {"source": "a calculated one from the Materials Project", "space_group": "I4/mmm", "cell": {"a": 4.234, "c": 10.144}, "sites": [["Ho", "2a", 0, 0, 0], ["Au", "4d", 0, 0.5, 0.25], ["Si", "4e", 0, 0, 0.3881]]}}, "notes_on_the_results": {"notes": ["The relaxed crystal is itself among the listed phases, one from the Materials Project, and the Materials Project or the COD lists a sample in its space group.", "No lower state came from starting with parallel spins."]}, "run_times": {"relaxation_and_ground_state": ["The learned potential PET-OMat, first guess at the structure, which DFT may not use (5 atoms): 10 s on 4 vCPUs (AMD EPYC).", "Our DFT code, r²SCAN single point, 5 runs (5 atoms): from 6 s (400 k-points, light settings) to 18 s (972 k-points) on 4 vCPUs, summing to 48 s.", "Our DFT code, r²SCAN relaxation (5 atoms, 400 k-points, 5 steps): 10 s on 4 vCPUs (AMD EPYC).", "Our DFT code, r²SCAN single point with band energies (5 atoms, 512 k-points, bands at 210 k-points): 12 s on 4 vCPUs (AMD EPYC)."]}}